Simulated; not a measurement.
{"formula": "Ba3Sr3AgIn2", "space_group": "P-62m", "property": "relaxed structure and formation energy", "method": {"name": "r²SCAN", "program": "dft", "known_error": "On alloys and other crystals with few anions or none in our tests, it missed measured formation enthalpies by 0.05 eV per atom and volumes by 1.5% on average. Its competing phases and elements may have used any of our builds. Put on one zero, their energies agreed within 0.13 meV per atom in nine of ten, but about one magnetic run in fifty ended in another state."}, "notes": ["A learned potential took the relaxation's first steps, and DFT finished it. No distortion of lower symmetry was looked for, except any that an order of spins or orbitals brings, so the crystal may be unstable against one.", "The hull is built from a list of measured and predicted phases of these elements, in the same method. Most of those were relaxed by a learned potential and then loosely by DFT, which in a few left the potential's cell as it was.", "In our tests the cohesive energies of 22 transition metals missed by 0.4 eV per atom on average, and a compound carries its elements' errors in proportion.", "The states at the Fermi level are averaged over about 0.1 eV.", "The formation energy is relative to bcc Ba, fcc Sr (ferromagnetic in r²SCAN, unlike the real metal; the moments lower that metal by about 8 meV per Sr atom), fcc Ag and tetragonal In.", "Our list of phases has no other structure of this formula, so none was compared.", "r²SCAN can give a metal moments that are too large, or that the real one lacks, and can choose the wrong order."], "structure": {"cell": {"a": 9.726, "c": 4.616}, "sites": [["Ba", "3f", 0.2533, 0, 0], ["Sr", "3g", 0.585, 0, 0.5], ["Ag", "1b", 0, 0, 0.5], ["In", "2c", "1/3", "2/3", 0]], "relaxed_in": "r²SCAN", "before_relaxation": {"source": "a calculated one from the Alexandria database", "space_group": "P-62m", "cell": {"a": 9.806, "c": 4.571}, "sites": [["Ba", "3f", 0.2569, 0, 0], ["Sr", "3g", 0.5901, 0, 0.5], ["Ag", "1b", 0, 0, 0.5], ["In", "2c", "1/3", "2/3", 0]]}}, "values": {"formation_energy_eV_per_atom": -0.273, "energy_above_hull_meV_per_atom": 99, "cohesive_energy_eV_per_atom": 2.4, "band_gap_eV": 0.0, "states_at_fermi_level_per_eV_per_atom": 0.76, "unenhanced_sommerfeld_coefficient_mJ_per_K2_per_mol_of_atoms": 1.8, "density_g_per_cm3": 4.45, "volume_Å3_per_atom": 42.02, "magnetic_order": "ferromagnetic", "kind_of_order_is_decided_in_this_method": true, "net_moment_μB_per_formula_unit": 1.31, "dimensions_of_bonding": 3, "is_polar": false, "nearest_neighbours_Å": {"Ba–Ag": 3.38, "Ba–In": 3.69, "Sr–In": 3.73}, "neighbours": {"Ba": "2 Ag at 3.38 Å, 2 In at 3.69 Å and 6 Sr (2 at 3.97 and 4 at 4.21 Å)", "Sr": "4 In at 3.73 Å, 6 Ba (2 at 3.97 and 4 at 4.21 Å) and 1 Ag at 4.04 Å", "Ag": "6 Ba at 3.38 Å and 3 Sr at 4.04 Å", "In": "3 Ba at 3.69 Å and 6 Sr at 3.73 Å"}, "lowest_mixture_of_other_formulas": [{"formula": "Sr5Ag2In", "space_group": "I4/mcm", "share_of_atoms": 0.444, "formation_energy_eV_per_atom": -0.326, "structure_is_from": "Alexandria"}, {"formula": "Ba28In11", "space_group": "Imm2", "share_of_atoms": 0.432, "formation_energy_eV_per_atom": -0.395, "structure_is_by_analogy": true}, {"formula": "Sr28In11", "space_group": "Imm2", "share_of_atoms": 0.077, "formation_energy_eV_per_atom": -0.388, "structure_is_from": "the Materials Project"}, {"formula": "BaIn", "space_group": "Cmcm", "share_of_atoms": 0.046, "formation_energy_eV_per_atom": -0.579, "structure_is_from": "the Materials Project"}], "energy_above_that_mixture_meV_per_atom": 99}, "run_times": {"relaxation_and_ground_state": ["The learned potential PET-MAD, first guess at the structure, which DFT may not use (9 atoms): 13 s on 4 vCPUs (AMD EPYC).", "r²SCAN single point, 4 runs (9 atoms): from 25 s (128 k-points, light settings) to 2.5 min (128 k-points, spin-polarised, light settings) on 4 vCPUs (Intel Xeon), summing to 5.6 min.", "r²SCAN single point, 3 runs (18 atoms, spin-polarised, light settings): from 24 s (4×4×4 k-mesh) to 78 s (64 k-points) on 16 vCPUs (AMD EPYC), summing to 2.3 min.", "r²SCAN relaxation, 3 runs (9 atoms): from 11 s (275 k-points, 4 steps) to 49 s (275 k-points, spin-polarised, 4 steps) on 16 vCPUs (AMD EPYC), summing to 90 s.", "r²SCAN single point with band energies (9 atoms, 275 k-points, bands at 84 k-points, spin-polarised): 39 s on 16 vCPUs (AMD EPYC).", "Together these used 95 vCPU-minutes."]}}